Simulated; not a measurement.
{"formula": "SrCoB", "space_group": "P4/nmm", "property": "plasma frequency and Fermi velocity", "method": {"name": "r²SCAN+rVV10", "program": "The DFT code and BoltzTraP2 26.3.1", "known_error": "In our tests on 28 metals, its plasma frequencies missed the measured ones by 13% in the median and were mostly too high, most of all in the magnets Fe and FeSn, at 1.7 and 2.6 times the measured."}, "notes": ["BoltzTraP2 interpolated the bands from 7668 irreducible k-points. The sums over the Fermi surface are at 300 K, without spin–orbit coupling. The plasma frequency is Drude's, unscreened. All electrons are taken to have one mean free path λ, which isn't calculated. Correlations that make electrons heavier are left out.", "The remaining notes are on the crystal's structure and ground state.", "r²SCAN puts the magnetic metals Cr, Fe and Co too low in energy beside many of their compounds, so one that has been made can seem unstable, most of all where that element is among its competing phases."], "values": {"plasma_frequency_eV": 1.95, "rms_fermi_velocity_1e5_m_per_s": 3.74, "resistivity_times_mean_free_path_1e-16_ohm_m2": 52.6, "lowest_plasma_frequency_eV": 1.49, "highest_plasma_frequency_eV": 2.14, "resistivity_times_mean_free_path_along_best_axis_1e-16_ohm_m2": 46.0, "resistivity_times_mean_free_path_along_worst_axis_1e-16_ohm_m2": 73.9}, "structure": {"origin_choice": 2, "cell": {"a": 3.618, "c": 8.784}, "sites": [["Sr", "2c", 0.25, 0.25, 0.2866], ["Co", "2a", 0.75, 0.25, 0], ["B", "2c", 0.25, 0.25, 0.9104]], "relaxed_in": "r²SCAN+rVV10", "starting_structure": "a calculated one, made by putting other elements into a structure from the Materials Project or the Crystallography Open Database and relaxing it with the learned potential PET-OMat"}, "ground_state": {"method": "r²SCAN+rVV10", "program": "dft", "energy_above_hull_meV_per_atom": 14, "magnetic_order": "none"}, "notes_on_the_results": {"notes": ["The plasma frequency is 2.14 eV in the ab plane and 1.49 along c, with a root mean square of 1.95. On their own k-mesh, these sums have 0.20 states per eV and atom at the Fermi level.", "The resistivity times λ is 46.0 × 10⁻¹⁶ Ω m² in the ab plane and 73.9 along c, with a harmonic mean of 52.6."]}, "run_times": {"this_property": ["r²SCAN+rVV10 single point with band energies, 2 runs (6 atoms, 384 k-points): 9 s (bands at 75 k-points) and 13 s (bands at 168 k-points) on 4 vCPUs (AMD EPYC).", "r²SCAN+rVV10 single point with band energies, 13 runs (6 atoms, 384 k-points): from 7 s (bands at 320 k-points) to 14 s (bands at 1,917 k-points) on 16 vCPUs (AMD EPYC), summing to 2.1 min.", "BoltzTraP2, band interpolation and Boltzmann transport, 5 runs (6 atoms, 4 bands): from 3 s (75 irreducible k-points) to 56 s (2,808 irreducible k-points) on 4 vCPUs (AMD EPYC), summing to 74 s.", "BoltzTraP2, band interpolation and Boltzmann transport (6 atoms, 4 bands, 7,668 irreducible k-points): 4.7 min on 32 vCPUs (AMD EPYC).", "Together these used 3.2 vCPU-hours."]}}